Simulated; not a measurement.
{"formula": "Co3CrN4", "space_group": "I-42m", "property": "Bader charges", "method": {"name": "r²SCAN, with Bader's analysis of the density", "program": "our DFT code", "known_error": "In our tests on over 100 crystals, our DFT code's and VASP's mean charges of an element differed by 0.01 e in the median, and by about 0.3 e at most, in perchlorates, where our DFT code's match a calculation with all the electrons."}, "notes": ["A Bader charge is not an oxidation state: in a salt it's usually smaller, and in an alloy it also counts how the atoms share the space.", "Our own script averages the atoms' charges, and gives any maximum of the density on a bond between two like atoms of a non-metal or metalloid to those atoms.", "Electrons between the atoms, as in an electride, count as an atom's unless the density has a maximum there.", "The remaining notes are on the crystal's structure and ground state.", "r²SCAN can give a metal moments that are too large, or that the real one lacks, and can choose the wrong order.", "r²SCAN puts the magnetic metals Cr, Fe and Co too low in energy beside many of their compounds, so this crystal's energy above the hull may be too high."], "caution": "The crystal's structure or ground state is in some doubt; see the notes after the results.", "values": {"mean_charges_e": {"Co": 1.1, "Cr": 1.66, "N": -1.24}, "mean_basin_volumes_Å3": {"Co": 9.4, "Cr": 8.0, "N": 10.9}}, "structure": {"cell": {"a": 4.291, "c": 8.685}, "sites": [["Co", "2a", 0, 0, 0], ["Co", "4d", 0, 0.5, 0.25], ["Cr", "2b", 0, 0, 0.5], ["N", "8i", 0.2408, 0.2408, 0.3786]], "relaxed_in": "r²SCAN", "starting_structure": "a calculated one from the Alexandria database"}, "ground_state": {"method": "r²SCAN", "program": "our DFT code", "energy_above_hull_meV_per_atom": 123, "magnetic_order": "ferrimagnetic", "kind_of_order_is_decided_in_this_method": false}, "notes_on_the_results": {"notes": ["The remaining notes are on the crystal's structure and ground state.", "The magnetic order is undecided, since the lowest states are too close to rank with confidence."]}, "run_times": {"this_property": ["Our DFT code, r²SCAN single point with Bader charges (8 atoms, 1,024 k-points, spin-polarised): 4.1 min on 4 vCPUs (Intel Xeon)."]}}